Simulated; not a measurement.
{"formula": "Hf2V3Al", "space_group": "R-3m", "property": "a calculation that gave no result", "of": {"calculation": "a search for hops corrected by DFT", "settings": {"ion": "V", "by": "interstitial", "directions": 1}}, "method": {"name": "a search for hops corrected by DFT, for the crystal as relaxed in r²SCAN", "program": "UPET 0.3.1, and the DFT code"}, "notes": ["The remaining notes are on the crystal's structure and ground state.", "r²SCAN can give a metal moments that are too large, or that the real one lacks, and can choose the wrong order."], "caution": "The crystal's structure or ground state is in some doubt; see the notes after the results.", "structure": {"cell": {"a": 5.156, "c": 13.288}, "sites": [["Hf", "6c", 0, 0, 0.378], ["V", "9d", 0.5, 0, 0.5], ["Al", "3a", 0, 0, 0]], "relaxed_in": "r²SCAN", "starting_structure": "a calculated one from the Alexandria database"}, "ground_state": {"method": "r²SCAN", "program": "dft", "energy_above_hull_meV_per_atom": 48, "magnetic_order": "antiferromagnetic"}, "notes_on_the_results": {"notes": ["No barrier is given for interstitial V, since DFT didn't settle the saddle in 10 steps from the learned potential's structure. The search ran in the learned potential PET-OMat, in a supercell of 48 atoms that repeats every 10.3 Å, with the crystal's lattice held. The interstitial is neutral, since the crystal is a metal. As the potential relaxes it in this supercell, without DFT, the interstitial can rest in several forms. Form A is a pair of V atoms 2.14 Å apart that share one V site. Form B, which is as low, is at (0.00, 0.00, 0.20), with 3 V at 2.21 Å, 1 Al at 2.62 Å and 4 Hf at 2.67 to 3.09 Å. Form C, which is 0.02 eV higher, is a pair of V atoms 2.11 Å apart that share one V site. Form D, which is 0.22 eV higher, is at (0.22, 0.45, 0.14), with 2 V at 2.29 Å and 2 Hf at 2.35 to 2.61 Å. In r²SCAN, form A is the lowest, and form B is 0.12 eV higher. Energies are counted from the interstitial's lowest form, and the potential's values, in the same supercell, are in brackets. Those values, all of the potential's other figures below and the lengths of the hops come from structures that the potential relaxed and DFT didn't. The interstitial's hop calculated in r²SCAN is one from form A to form B, of 0.80 Å, with its saddle at 0.29 eV (0.00). DFT's steps broke off before they had settled the saddle at 0.29 eV, so that energy is only the last step's, and is no result. The potential's own energies, on structures that it relaxed and DFT didn't, give 0.00 eV in this supercell. Taken as they stand, DFT's give a path in the ab plane at 0.29 eV. That figure comes from a run that broke down, so it is no result. For such a defect a potential can be much farther from DFT than for a simple ion in a salt. In the supercell the potential has 0.00 eV for the saddle that limits its own easiest path, and on the same structures, with no atom moved, a second potential, MACE-MPA-0, has −0.01 eV.", "The remaining notes are on the crystal's structure and ground state.", "In its magnetic order, a distortion strains the crystal by up to 1.5% and shifts atoms by up to 0.09 Å, which is averaged out in the structure that is given."]}, "run_times": {"this_calculation": ["The learned potential PET-OMat, relaxations and nudged elastic bands for an interstitial's hops, then single points of the smaller cell in MACE-MPA-0 (49 atoms, at least 23 paths, minima and saddles relaxed again with 289 atoms): 27 min on 16 vCPUs (AMD EPYC).", "The learned potential PET-OMat, finite-difference Hessian to precondition DFT's steps, 3 runs (49 atoms): 30 to 38 s each on 4 vCPUs (AMD EPYC), summing to 1.8 min.", "r²SCAN single point, 20 runs (49 atoms, 4×4×4 k-mesh, spin-polarised): 9.4 to 38 min each on 16 vCPUs, summing to 7.8 h.", "Together these used 132 vCPU-hours."]}}